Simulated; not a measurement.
{"formula": "K3Tl3GeBr8", "space_group": "R-3m", "property": "relaxed structure and formation energy", "method": {"name": "r²SCAN+rVV10", "program": "our DFT code"}, "notes": ["A learned potential took the relaxation's first steps, and DFT finished it. No distortion of lower symmetry was looked for, except any that an order of spins or orbitals brings, so the crystal may be unstable against one.", "The values with spin–orbit coupling rest on a further run, with no atom moved. All the others leave it out. In our tests on six compounds, our DFT code and VASP differed by 0.01 eV per atom on average in the coupling's effect on the formation energy.", "The hull is built from a list of measured and predicted phases of these elements, in the same method. Most of those were relaxed by a learned potential and then loosely by DFT, which in a few left the potential's cell as it was.", "Without spin–orbit coupling, which lowers free atoms of Tl, Pb, Bi and Po, the cohesive energy is too high.", "A label such as Br1 counts that element's sites, in the structure's order.", "The formation energy is relative to bcc K, hcp Tl, diamond Ge and solid Br₂.", "Our list of phases has no other structure of this formula, so none was compared.", "Without spin–orbit coupling, the gap in r²SCAN+rVV10 of a halide of Tl or Pb is typically about 10% too narrow.", "With spin–orbit coupling a gap in r²SCAN+rVV10 is usually too narrow, so it needn't be nearer the real one than the gap without."], "values": {"formation_energy_eV_per_atom": -1.256, "energy_above_hull_meV_per_atom": 45, "cohesive_energy_eV_per_atom": 2.97, "band_gap_eV": 3.26, "gap_is_direct": false, "least_direct_gap_eV": 3.3, "density_g_per_cm3": 4.32, "volume_Å3_per_atom": 36.93, "magnetic_order": "none", "formation_energy_with_spin_orbit_eV_per_atom": -1.219, "band_gap_with_spin_orbit_eV": 3.14, "least_direct_gap_with_spin_orbit_eV": 3.17, "dimensions_of_bonding": 3, "is_polar": false, "nearest_neighbours_Å": {"Ge–Br": 2.85, "K–Br": 3.23, "Tl–Br": 3.29}, "neighbours": {"K": "6 Br (2 at 3.23 and 4 at 3.25 Å) [KBr₆ octahedron, angles 76 to 104°]", "Tl": "6 Br (2 at 3.29 and 4 at 3.32 Å) [TlBr₆ octahedron, angles 75 to 105°]", "Ge": "6 Br at 2.85 Å [GeBr₆ octahedron]", "Br1": "3 K at 3.23 Å and 3 Tl at 3.29 Å", "Br2": "1 Ge at 2.85 Å, 2 K at 3.25 Å and 2 Tl at 3.32 Å"}, "lowest_mixture_of_other_formulas": [{"formula": "TlBr", "space_group": "Pm-3m", "share_of_atoms": 0.4, "formation_energy_eV_per_atom": -0.954, "structure_is_from": "the Materials Project"}, {"formula": "K3Ge2Br7", "space_group": "P2_1/c", "share_of_atoms": 0.4, "formation_energy_eV_per_atom": -1.308, "structure_is_by_analogy": true}, {"formula": "KBr", "space_group": "Fm-3m", "share_of_atoms": 0.2, "formation_energy_eV_per_atom": -1.979, "structure_is_from": "the Materials Project"}], "energy_above_that_mixture_meV_per_atom": 45}, "structure": {"cell": {"a": 9.192, "c": 22.713}, "sites": [["K", "9d", 0.5, 0, 0.5], ["Tl", "9e", 0.5, 0, 0], ["Ge", "3b", 0, 0, 0.5], ["Br", "6c", 0, 0, 0.2474], ["Br", "18h", 0.1471, 0.8529, 0.5713]], "relaxed_in": "r²SCAN+rVV10", "before_relaxation": {"source": "a calculated one from the Alexandria database", "space_group": "R-3m", "cell": {"a": 9.417, "c": 23.123}, "sites": [["K", "9d", 0.5, 0, 0.5], ["Tl", "9e", 0.5, 0, 0], ["Ge", "3b", 0, 0, 0.5], ["Br", "6c", 0, 0, 0.2479], ["Br", "18h", 0.1451, 0.8549, 0.5709]]}}, "notes_on_the_results": {"notes": ["Through its 6 Br, Tl shares edges with 4 Tl and 2 Ge. Through its 6 Br, Ge shares edges with 6 Tl. That count leaves out K.", "No moments survive from a start with parallel spins.", "The band gap is indirect, from a point near k = (0.24, 0.43, 0.67) to the zone-boundary point k = (0.5, 0, 0.5). At their nearest, the two edges' k-points lie 0.30 Å⁻¹ apart. The least direct gap lies at the zone-boundary point k = (0.5, 0, 0.5). Here k is in the reciprocal axes of the conventional cell."], "on_the_method": {"known_error": "On compounds with a large volume per atom in our tests, it missed measured formation enthalpies by 0.06 eV per atom and volumes by 1.7% on average. Its competing phases and elements may have used any of our builds. Put on one zero, their energies agreed within 0.13 meV per atom in nine of ten, but about one magnetic run in fifty ended in another state."}}, "run_times": {"relaxation_and_ground_state": ["The learned potential PET-MAD, first guess at the structure, which DFT may not use (15 atoms): 9 s on 4 vCPUs (AMD EPYC).", "Our DFT code, r²SCAN+rVV10 single point, 2 runs (15 atoms, 16 k-points): 9 s and 20 s (spin-polarised) on 4 vCPUs (Intel Xeon).", "Our DFT code, r²SCAN+rVV10 relaxation (15 atoms, 16 k-points, 5 steps): 22 s on 4 vCPUs (Intel Xeon).", "Our DFT code, r²SCAN+rVV10 relaxation (15 atoms, 4×4×4 k-mesh, 2 steps): 11 s on 16 vCPUs (Intel Xeon).", "Our DFT code, r²SCAN+rVV10 single point with band energies, 2 runs (15 atoms, 16 k-points): 5 s (bands at 30 k-points) and 11 s (bands at 29 k-points) on 16 vCPUs (Intel Xeon).", "Our DFT code, r²SCAN+rVV10+SOC single point with band energies, 2 runs (15 atoms, 16 k-points): 15 s (with a search for the band edges over many further k-points) and 21 s (bands at 11 k-points) on 16 vCPUs (Intel Xeon).", "Together these used 21 vCPU-minutes."]}}